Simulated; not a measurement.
{"formula": "Ba3Pd4P4", "space_group": "Pmmm", "property": "relaxed structure and formation energy", "method": {"name": "r²SCAN", "program": "dft", "known_error": "On compounds other than oxides and halides in our tests, it missed measured formation enthalpies by 0.06 eV per atom and volumes by 1.6% on average. Its competing phases and elements may have used any of our builds. Put on one zero, their energies agreed within 0.13 meV per atom in nine of ten, but about one magnetic run in fifty ended in another state."}, "notes": ["A learned potential took the relaxation's first steps, and DFT finished it. No distortion of lower symmetry was looked for, except any that an order of spins or orbitals brings, so the crystal may be unstable against one.", "The hull is built from a list of measured and predicted phases of these elements, in the same method. Most of those were relaxed by a learned potential and then loosely by DFT, which in a few left the potential's cell as it was.", "In our tests the cohesive energies of 22 transition metals missed by 0.4 eV per atom on average, and a compound carries its elements' errors in proportion.", "The states at the Fermi level are averaged over about 0.1 eV.", "A label such as Ba1 counts that element's sites, in the structure's order.", "The formation energy is relative to bcc Ba, fcc Pd (ferromagnetic in r²SCAN, unlike the real metal; the moments lower that metal by about 10 meV per Pd atom) and black P (measured enthalpies usually start from red P or else from white P, which lies higher).", "Our list of phases has no other structure of this formula, so none was compared."], "values": {"formation_energy_eV_per_atom": -0.987, "energy_above_hull_meV_per_atom": 28, "cohesive_energy_eV_per_atom": 4.26, "band_gap_eV": 0.0, "states_at_fermi_level_per_eV_per_atom": 0.29, "unenhanced_sommerfeld_coefficient_mJ_per_K2_per_mol_of_atoms": 0.69, "density_g_per_cm3": 6.7, "volume_Å3_per_atom": 21.67, "magnetic_order": "none", "dimensions_of_bonding": 3, "is_polar": false, "nearest_neighbours_Å": {"P–P": 2.31, "Pd–P": 2.46, "Ba–Pd": 3.28}, "neighbours": {"Ba1": "4 Pd at 3.28 Å and 8 P at 3.31 Å", "Ba2": "8 Pd (2 at 3.32, 4 at 3.35 and 2 at 3.40 Å) and 6 P (4 at 3.34 and 2 at 3.37 Å) [BaP₆ trigonal prism]", "Pd1": "4 P at 2.62 Å, 4 Pd at 3.10 Å and 4 Ba at 3.32 Å", "Pd2": "4 P at 2.51 Å, 4 Pd at 3.10 Å and 4 Ba at 3.40 Å", "Pd3": "3 P (2 at 2.46 and 1 at 2.50 Å) and 6 Ba (2 at 3.28 and 4 at 3.35 Å) [PdP₃ trigonal plane]", "P1": "5 Pd (1 at 2.50, 2 at 2.51 and 2 at 2.62 Å), 1 P at 2.64 Å and 4 Ba at 3.34 Å", "P2": "1 P at 2.31 Å, 2 Pd at 2.46 Å and 6 Ba (4 at 3.31 and 2 at 3.37 Å)"}, "lowest_mixture_of_other_formulas": [{"formula": "BaPdP", "space_group": "P2_1/c", "share_of_atoms": 0.545, "formation_energy_eV_per_atom": -1.107, "structure_is_from": "the Materials Project"}, {"formula": "BaPd2P2", "space_group": "P4/mmm", "share_of_atoms": 0.455, "formation_energy_eV_per_atom": -0.903, "structure_is_from": "the Materials Project"}], "energy_above_that_mixture_meV_per_atom": 28}, "structure": {"cell": {"a": 4.261, "b": 4.514, "c": 12.392}, "sites": [["Ba", "1a", 0, 0, 0], ["Ba", "2s", 0.5, 0, 0.2948], ["Pd", "1c", 0, 0, 0.5], ["Pd", "1h", 0.5, 0.5, 0.5], ["Pd", "2r", 0, 0.5, 0.1921], ["P", "2r", 0, 0.5, 0.3934], ["P", "2t", 0.5, 0.5, 0.0931]], "relaxed_in": "r²SCAN", "before_relaxation": {"source": "a calculated one from the Open Quantum Materials Database", "space_group": "Pmmm", "cell": {"a": 4.274, "b": 4.553, "c": 12.478}, "sites": [["Ba", "1a", 0, 0, 0], ["Ba", "2s", 0.5, 0, 0.2961], ["Pd", "1c", 0, 0, 0.5], ["Pd", "1h", 0.5, 0.5, 0.5], ["Pd", "2r", 0, 0.5, 0.1919], ["P", "2r", 0, 0.5, 0.3932], ["P", "2t", 0.5, 0.5, 0.0928]]}}, "notes_on_the_results": {"notes": ["Through its 8 P, Ba1 shares faces with 4 Ba, edges with 8 Ba and 4 Pd, and corners with 8 Ba and 8 Pd. Through its 6 P, Ba2 shares faces with 2 Ba, edges with 4 Ba and 8 Pd, and corners with 8 Ba (Ba–P–Ba 136 to 137°) and 8 Pd. Through their 4 P, Pd1 and Pd2 each share edges with 4 Ba and 6 Pd, and corners with 8 Ba and 4 Pd (Pd–P–Pd 120 to 122°). Through its 3 P, Pd3 shares edges with 6 Ba, and corners with 4 Ba and 6 Pd (Pd–P–Pd 120 to 122°).", "The relaxed crystal is itself among the listed phases, one from OQMD.", "No lower state came from starting with parallel spins.", "Its electrons could fill whole bands, but these overlap the next by at least 1.47 eV."]}, "run_times": {"relaxation_and_ground_state": ["The learned potential PET-MAD, first guess at the structure, which DFT may not use (11 atoms): 9 s on 4 vCPUs (Intel Xeon).", "r²SCAN single point, 5 runs (11 atoms): from 12 s (128 k-points, light settings) to 24 s (378 k-points) on 4 vCPUs (AMD EPYC), summing to 90 s.", "r²SCAN relaxation (11 atoms, 168 k-points, 5 steps): 12 s on 16 vCPUs (AMD EPYC).", "r²SCAN single point with band energies (11 atoms, 196 k-points, bands at 183 k-points): 14 s on 16 vCPUs (AMD EPYC).", "Together these used 14 vCPU-minutes."]}}